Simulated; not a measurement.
{"formula": "K3Sr(BO3)2", "space_group": "P-3m1", "property": "a calculation that gave no result", "of": {"calculation": "magnetocrystalline anisotropy", "settings": {"functional": "r2SCAN", "self-consistent": false}}, "method": {"name": "magnetocrystalline anisotropy, for the crystal as relaxed in r²SCAN", "program": "dft"}, "notes": ["The remaining notes are on the crystal's structure and ground state.", "r²SCAN can give a metal moments that are too large, or that the real one lacks, and can choose the wrong order."], "caution": "The crystal's structure or ground state is in some doubt; see the notes after the results.", "structure": {"cell": {"a": 5.72, "c": 6.889}, "sites": [["K", "1a", 0, 0, 0], ["K", "2d", "1/3", "2/3", 0.2455], ["Sr", "1b", 0, 0, 0.5], ["B", "2d", "1/3", "2/3", 0.7271], ["O", "6i", 0.1949, 0.8051, 0.727]], "relaxed_in": "r²SCAN", "starting_structure": "a calculated one from the Alexandria database"}, "ground_state": {"method": "r²SCAN", "program": "dft", "energy_above_hull_meV_per_atom": 37, "magnetic_order": "ferromagnetic", "kind_of_order_is_decided_in_this_method": false}, "notes_on_the_results": {"notes": ["The anisotropy is not settled, since the spins' response to spin–orbit coupling could not be solved.", "The remaining notes are on the crystal's structure and ground state.", "The magnetic order is undecided, since a rougher run with opposed spins, which are slight within the atomic spheres, ended near or below parallel spins and wasn't followed up.", "The ground state's Fermi level lies about 0.4 eV below a gap of about 3.4 eV, with 1 hole between them for every 12 atoms. The crystal's carriers and moments are those of holes in its anions' p bands. A functional without exact exchange spreads such holes too far, and so can a hybrid on the same symmetric structure. A real crystal would probably trap them, on single anions or in bonds between two, and not be a magnetic metal."]}, "run_times": {"this_calculation": ["r²SCAN single point with force-theorem magnetic anisotropy, stopped by an error (12 atoms, 243 k-points, spin-polarised): 24 s on 16 vCPUs (Intel Xeon)."]}}